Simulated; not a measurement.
{"title": "GaF leaving (*P)₂(*PF)GaF, on bare GaP(110) (after 1 F₂)", "sort": "desorption of a product", "process": "chemical etching, by neutral molecules or atoms in a vacuum, with no ions, light or solvent", "equation": "(*P)₂(*PF)GaF → the surface without it + GaF(g)", "notation": "A star marks an atom that is bound to the rest of the solid, a dot a dangling bond, and (g) one molecule or atom in the gas.", "surface": "bare GaP(110). The surface had already been through *Ga + *P + F₂(g) → *Ga–F + *P–F. Each earlier step gave the lowest such product that a search found, whatever its barrier.", "series": [{"series": "A surface atom desorbs with its end groups (the earlier steps: 1 × F₂ on one cation; what leaves with it: F)", "what_changes": "the surface and its site", "here": "bare GaP(110); Ga"}, {"series": "A surface atom desorbs with its end groups (the surface: bare GaP(110); the earlier steps: 1 × X₂ on one Ga; what leaves with it: X; the atom: Ga)", "what_changes": "the halogen X", "here": "F"}], "method": {"slab": "The slab was cut from the bulk crystal, with 5 atomic layers and a bare, relaxed back. The lowest 2 are held. For this record DFT relaxed all but the 24 held atoms of the slab's 62 (Ga₃₀P₃₀F₂), in a periodic cell of 11.53 by 10.87 Å at 90° (1.25 nm²) that is 22.5 Å high.", "dft": "Plane-wave PAW DFT, with a cutoff of 570 eV (around which the plane waves fade out), a 2×2 mesh of k-points shifted from Γ by 0.5 and 0.5 of a step, Gaussian smearing of 0.01 eV and a dipole correction. Each gas is one molecule in a box, at the same cutoff. Structures were converged on r²SCAN+rVV10's own forces, to 0.03 eV/Å unless a doubt says otherwise, by our optimiser, in which a learned potential only chooses the next point. Each energy is then a single point with a search for lower electronic states, magnetic ones included. The values in HSE06-D3(BJ), rev-vdW-DF2 and RPBE are such single points on r²SCAN+rVV10's structures, and not those methods' own minima or saddles. RPBE has no dispersion term, so can put a state that dispersion binds, as it does a large adsorbed molecule, far too high.", "search": "Paths were searched with the potential PET-MAD (PET-MAD-S 1.6, learned from r²SCAN without spin), with D3(BJ) added. From 1 choice of reacting atoms it relaxed 95 poses with the bonds half made, tried to climb from 3 of them to saddles, and drove the bonds from 10 other starts, and found 11 paths, repeats included. 2 of the lowest paths were then tried in DFT. The record gives the lowest, preferring those without side reactions. Each saddle has a negative curvature in DFT, and was followed down on both sides. A lower path, or another reaction altogether, may exist. Beside those counts, a second search from 21 new starts, with another learned potential, offered DFT two further paths. The lowest product was also sought by a second search, from new starts.", "zero_point_terms": "They are harmonic, from the vibrations of 13 atoms at and around the reacting bonds, with all the others held."}, "known_errors": ["This sort of step hasn't been checked against measurements. Where 17 saddles from the same search were set against experiments, mostly for small molecules on silicon and metals, r²SCAN+rVV10's energy from the gas was off by 0.38 eV on average (70% of their mean size), and too low in 16.", "In a random 44 steps with a whole barrier, a harder search from another seed moved that by a mean 0.04 eV (3%), and lowered no highest saddle by over 0.05 eV, but in two it found only a barrier 0.3 or 0.5 eV (5 or 48%) higher. Of eight with a partial or stray path, it lowered one by 1.05 eV (75% of those barriers' mean). Of 11 with no barrier, it gave a saddle in one. ", "Energies are electronic ones, extrapolated to no smearing, with no zero-point, thermal or entropy terms and no spin–orbit coupling. They hold for this slab and coverage, and the slab's size wasn't varied for this case.", "A surface that earlier steps prepared may not be in its lowest form. "], "doubts": ["Some of these results are doubtful; see the notes after them."], "reacting_bonds": {"mechanism_searched": "The reacting Ga atom and its F are drawn away from every atom that holds them. They may rest on others before they desorb.", "site_and_mechanism": "directly", "bonds_to_break": ["Ga49–P43", "Ga49–P55", "Ga49–P59"]}, "outcome": "One saddle was found on the path. The group first moves to another site (Ga49–Ga53 and Ga49–P60 formed), so the saddles are those of that move, and not of its leaving.", "values": [{"quantity": "barrier, for a move to another site", "definition": "The energy of the saddle less that of the surface before the step.", "eV": {"r²SCAN+rVV10": 3.13, "HSE06-D3(BJ)": 3.36, "rev-vdW-DF2": 2.64, "RPBE": 2.65}, "agreement": "The slab's 3 methods with dispersion span 0.72 eV, or 23% of r²SCAN+rVV10's value.", "zero_point_term_to_add_eV": {"r²SCAN+rVV10": -0.07}}, {"quantity": "reverse barrier, for a move to another site", "definition": "The energy of the saddle less that of the path's end.", "eV": {"r²SCAN+rVV10": 1.18, "HSE06-D3(BJ)": 1.35, "rev-vdW-DF2": 1.17, "RPBE": 1.26}, "agreement": "The slab's 3 methods with dispersion span 0.18 eV, or 15% of r²SCAN+rVV10's value.", "zero_point_term_to_add_eV": {"r²SCAN+rVV10": -0.03}}, {"quantity": "reaction energy", "definition": "The energy of the products apart less that of the surface before the step. It's negative where the step releases energy. The surface after is the lowest of 2 relaxed forms.", "eV": {"r²SCAN+rVV10": 3.13, "HSE06-D3(BJ)": 3.22, "rev-vdW-DF2": 2.31, "RPBE": 1.86}, "agreement": "The slab's 3 methods with dispersion agree on the sign, and span 0.91 eV, or 29% of r²SCAN+rVV10's value. RPBE, without dispersion, has the same sign as r²SCAN+rVV10.", "zero_point_term_to_add_eV": {"r²SCAN+rVV10": -0.08}}, {"quantity": "reaction energy before anything leaves, for a move to another site", "definition": "The energy of the path's end less that of the surface before the step.", "eV": {"r²SCAN+rVV10": 1.95, "HSE06-D3(BJ)": 2.01, "rev-vdW-DF2": 1.46, "RPBE": 1.39}, "agreement": "The slab's 3 methods with dispersion agree on the sign, and span 0.55 eV, or 28% of r²SCAN+rVV10's value. RPBE, without dispersion, has the same sign as r²SCAN+rVV10.", "zero_point_term_to_add_eV": {"r²SCAN+rVV10": -0.04}}, {"quantity": "desorption energy of what leaves", "definition": "The energy of the products apart less that of the path's end. It includes the surface's relaxation afterwards, and no barrier to it was searched for.", "eV": {"r²SCAN+rVV10": 1.18, "HSE06-D3(BJ)": 1.21, "rev-vdW-DF2": 0.85, "RPBE": 0.47}, "agreement": "The slab's 3 methods with dispersion agree on the sign, and span 0.36 eV, or 31% of r²SCAN+rVV10's value. RPBE, without dispersion, has the same sign as r²SCAN+rVV10.", "zero_point_term_to_add_eV": {"r²SCAN+rVV10": -0.03}}], "notes": ["A separate search over sites and conformers found no product of this equation alone that lies more than 0.05 eV below this path's.", "In rev-vdW-DF2 the atoms' moments differ much from r²SCAN+rVV10's in the saddle."], "states": {"about": "All of these are r²SCAN+rVV10's, unless a key names another method. An atom's number is its place in the cell, and a bonded neighbour is any atom within about 1.3 times the sum of the covalent radii, which at a saddle can be a mere contact. Energies count from the surface before the step, with any arriving gas far away. An imaginary wavenumber is from DFT's curvature along a direction that the optimiser's model gave, so its size is a lower limit. Atoms' moments are Hirshfeld's. A slab's gap and edges are those of the whole thin slab at its k-points, surface states and underside included, so they aren't the material's own. Those points omit Γ, so they can overstate even the slab's gap, and serve only to compare states. Where a molecule has no bound empty level, its LUMO is a state of its box. The dipole is the whole cell's, and is positive where its positive end is on top.", "in_order": [{"state": "the surface before the step", "is": "a minimum", "energy_eV": 0.0, "lengths_Å": {"Ga49–P43": 2.36, "Ga49–P55": 2.44, "Ga49–P59": 2.33}, "bonded_neighbours_Å": {"P43": "Ga28 2.34, Ga39 2.35, Ga37 2.36, Ga49 2.36", "Ga49": "F61 1.77, P59 2.33, P43 2.36, P55 2.44", "P55": "F62 1.61, Ga51 2.35, Ga40 2.38, Ga49 2.44", "P59": "Ga53 2.29, Ga49 2.33, Ga38 2.35"}, "bader_charges_e": {"P43": -0.91, "Ga49": 1.24, "P55": 0.22, "P59": -0.79}, "gap_eV": {"r²SCAN+rVV10": 1.85, "HSE06-D3(BJ)": 2.28}, "band_edges_from_the_vacuum_eV": {"r²SCAN+rVV10": {"highest_filled": -6.21, "lowest_empty": -4.37}, "HSE06-D3(BJ)": {"highest_filled": -6.46, "lowest_empty": -4.19}}, "dipole_e_Å": -0.25}, {"state": "the path's start", "is": "a minimum", "energy_eV": 0.0, "lengths_Å": {"Ga49–P43": 2.36, "Ga49–P55": 2.44, "Ga49–P59": 2.33}}, {"state": "the saddle", "is": "a saddle", "energy_eV": 3.13, "lengths_Å": {"Ga49–P43": 3.44, "Ga49–P55": 5.25, "Ga49–P59": 2.95}, "imaginary_wavenumber_per_cm": 209, "bonded_neighbours_Å": {"P43": "Ga28 2.34, Ga37 2.34, Ga39 2.39", "Ga49": "F61 1.75, P60 2.51, P59 2.95", "P55": "F62 1.65, Ga51 2.31, Ga40 2.37", "P59": "Ga53 2.32, Ga38 2.38, Ga49 2.95"}, "bader_charges_e": {"P43": -0.79, "Ga49": 0.99, "P55": 0.33, "P59": -0.55}, "moments_muB": {"cell": 2.0, "P59": 0.71, "Ga49": 0.27, "P43": 0.14, "P60": 0.13}, "gap_eV": {"r²SCAN+rVV10": 0.16, "HSE06-D3(BJ)": 0.49}, "dipole_e_Å": -0.17, "other_bonds_since_the_reactants": "Ga49–P60 formed"}, {"state": "the path's end", "is": "a minimum", "energy_eV": 1.95, "lengths_Å": {"Ga49–P43": 4.61, "Ga49–P55": 6.91, "Ga49–P59": 3.94}, "bonded_neighbours_Å": {"P43": "P59 2.32, Ga28 2.35, Ga37 2.37, Ga39 2.53", "Ga49": "F61 1.75, Ga53 2.52, P60 2.64", "P55": "F62 1.65, Ga51 2.32, Ga40 2.37", "P59": "P43 2.32, Ga53 2.44, Ga38 2.45"}, "bader_charges_e": {"P43": -0.67, "Ga49": 0.89, "P55": 0.3, "P59": -0.43}, "gap_eV": {"r²SCAN+rVV10": 1.54, "HSE06-D3(BJ)": 2.01}, "dipole_e_Å": -0.3, "other_bonds_since_the_reactants": "P43–P59, Ga49–Ga53 and Ga49–P60 formed"}, {"state": "the surface after the step", "is": "a minimum", "bonded_neighbours_Å": {"P43": "P59 2.34, Ga28 2.35, Ga37 2.38, Ga39 2.56", "P55": "F62 1.64, Ga51 2.31, Ga40 2.38", "P59": "P43 2.34, Ga53 2.35, Ga38 2.49"}, "bader_charges_e": {"P43": -0.66, "P55": 0.3, "P59": -0.41}, "gap_eV": {"r²SCAN+rVV10": 1.63, "HSE06-D3(BJ)": 2.1}, "band_edges_from_the_vacuum_eV": {"r²SCAN+rVV10": {"highest_filled": -5.86, "lowest_empty": -4.23}, "HSE06-D3(BJ)": {"highest_filled": -6.12, "lowest_empty": -4.01}}, "dipole_e_Å": -0.04, "other_bonds_since_the_reactants": "P43–P59 formed"}, {"state": "the leaving gas", "is": "a molecule of GaF", "bonded_neighbours_Å": {"Ga49": "F61 1.78"}, "bader_charges_e": {"Ga49": 0.76}, "homo_lumo_gap_eV": {"r²SCAN+rVV10": 5.24, "HSE06-D3(BJ)": 5.77}}]}, "structures": {"about": "Positions in Å of the reacting groups and the atoms that hold them, with the vacuum along +z. The minima and saddles are r²SCAN+rVV10's. The slab is periodic in its plane, so two bonded atoms may be printed a cell apart.", "the path's start": "Ga28 3.82 10.86 10.06; Ga37 1.94 8.14 12.05; Ga38 1.93 13.53 12.06; Ga39 5.73 8.14 12.06; Ga40 5.75 13.61 11.90; P43 3.84 9.53 11.98; Ga49 3.65 10.91 13.89; Ga51 7.85 11.18 13.48; Ga53 0.03 11.26 13.53; P55 5.74 12.16 13.78; P59 1.90 12.43 14.13; P60 1.91 6.95 14.10; F61 3.82 9.85 15.30; F62 5.86 13.19 15.02", "the saddle": "Ga28 3.83 10.84 10.10; Ga37 1.97 8.22 11.81; Ga38 2.01 13.45 12.01; Ga39 5.65 8.26 12.09; Ga40 5.82 13.51 12.02; P43 3.75 9.71 12.15; Ga49 1.71 9.23 14.88; Ga51 7.87 11.28 13.51; Ga53 0.12 11.05 13.56; P55 5.88 12.32 14.06; P59 2.25 11.94 13.83; P60 1.92 6.95 13.87; F61 2.93 9.32 16.15; F62 6.46 13.58 14.95", "the path's end": "Ga28 3.82 10.89 10.03; Ga37 1.86 8.15 11.87; Ga38 2.13 13.28 12.05; Ga39 5.63 8.37 12.19; Ga40 5.90 13.55 12.05; P43 3.54 9.80 12.10; Ga49 0.31 8.67 15.18; Ga51 8.08 11.30 13.54; Ga53 0.29 10.72 13.71; P55 6.12 12.39 14.11; P59 2.63 11.39 13.53; P60 1.86 6.94 13.94; F61 0.22 7.97 16.79; F62 6.72 13.69 14.93"}, "notes_on_the_results": {"doubts": ["The total spin changes between the path's start and the saddle. The crossing between the spin states wasn't calculated, and may lie higher or slow the step.", "The total spin changes between the saddle and the path's end. The crossing between the spin states wasn't calculated, and may lie higher or slow the step.", "The single point of the saddle has a force of 0.24 eV/Å, where the run that made its structure had 0.03.", "The program warned of the electronic state or energy of the saddle (changed spin, uncompensated moments)."]}, "run_times": ["search for the lowest product with the learned potential PET-MAD and D3(BJ), 2 runs (62 atoms): 101 to 140 s each on 16 vCPUs (AMD EPYC).", "r²SCAN+rVV10 relaxation, with the learned potential PET-MAD choosing the steps, 7 runs (60 to 62 atoms): 45 to 135 s each on 16 vCPUs (AMD EPYC, Intel Xeon).", "r²SCAN+rVV10 single point, with a search for lower electronic states, 11 runs (60 to 62 atoms): 78 to 1,034 s each on 16 vCPUs (AMD EPYC, Intel Xeon).", "r²SCAN+rVV10 relaxation of a molecule in the DFT code, with the learned potential PET-MAD choosing the steps, 2 runs (2 atoms): 13 to 16 s each on 8 vCPUs (AMD EPYC).", "r²SCAN+rVV10 single point of a molecule in the DFT code, with a search for lower electronic states, 2 runs (2 atoms): 15 to 18 s each on 8 vCPUs (AMD EPYC).", "relaxations with the learned potential PET-MAD and D3(BJ) (62 atoms): 52 s on 8 vCPUs (Intel Xeon).", "search for the step's paths with the learned potential PET-MAD and D3(BJ) (62 atoms): 258 s on 16 vCPUs (Intel Xeon).", "starts for a second search with the learned potential PET-MAD and D3(BJ) (62 atoms): 63 s on 8 vCPUs (Intel Xeon).", "searches for saddles and their ends with a learned potential, and not DFT (62 atoms): 39 s on one shared H100.", "single points on a second search's paths with the learned potential PET-MAD and D3(BJ) (62 atoms): 35 s on 4 vCPUs (AMD EPYC).", "r²SCAN+rVV10 search for saddles and their ends in the DFT code, with the learned potential PET-MAD choosing the steps (62 atoms): 9,184 s on 16 vCPUs (Intel Xeon).", "first guesses at the step's saddles with the learned potential PET-MAD and D3(BJ) (62 atoms): 96 s on 16 vCPUs (AMD EPYC).", "relaxations with a learned potential, and not DFT (60 atoms): 6 s on one shared H100.", "checks of the proposed structures with the learned potential PET-MAD and D3(BJ) (62 atoms): 17 s on 8 vCPUs (Intel Xeon).", "rev-vdW-DF2 single point of a molecule in the DFT code, with a search for lower electronic states (2 atoms): 15 s on 8 vCPUs (AMD EPYC).", "RPBE single point of a molecule in the DFT code, with a search for lower electronic states (2 atoms): 9 s on 8 vCPUs (AMD EPYC).", "HSE06-D3(BJ) single point of a molecule in the DFT code, with a search for lower electronic states (2 atoms): 18 s on 8 vCPUs (AMD EPYC).", "rev-vdW-DF2 single point, with a search for lower electronic states (62 atoms): 44 s on 16 vCPUs (AMD EPYC).", "RPBE single point, with a search for lower electronic states (62 atoms): 52 s on 16 vCPUs (AMD EPYC).", "HSE06-D3(BJ) single point, with a search for lower electronic states (62 atoms): 23 s on one H100.", "rev-vdW-DF2 single points on 3 structures in the DFT code, with a search for lower electronic states (62 atoms): 611 s on 16 vCPUs (Intel Xeon).", "RPBE single points on 3 structures in the DFT code, with a search for lower electronic states (62 atoms): 311 s on 16 vCPUs (AMD EPYC).", "HSE06-D3(BJ) single points on 3 structures in the DFT code, with a search for lower electronic states (62 atoms): 89 s on one H100.", "r²SCAN+rVV10 force constants by finite differences in the DFT code, 4 runs (60 to 62 atoms): 1,230 to 2,355 s each on 16 vCPUs (AMD EPYC, Intel Xeon).", "r²SCAN+rVV10 force constants by finite differences in the DFT code (2 atoms): 38 s on 8 vCPUs (AMD EPYC)."]}